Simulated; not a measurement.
{"formula": "BaTiO3", "space_group": "P4mm", "property": "a dopant's or impurity's charge states, levels and formation energy", "of": {"defect": "interstitial Fe"}, "series": ["Guests between the atoms in BaTiO3 (P4mm)", "Fe between the atoms in different crystals"], "results": {"r²SCAN": {"method": {"name": "r²SCAN supercell at one k-point, searched from several starting structures in PBEsol, corrected for its size, and set against HSE06's band edges", "program": "VASP 6.6.1 for the supercells and the alignment of the band edges, and our DFT code for the host's permittivities, gap in HSE06 and competing phases, with our own scripts for the search, the relaxations and the size correction", "known_error": "As it's run here, against 10 measured levels of interstitials (all in Si or Ge), this method was 0.08 eV off on average, or 7% of the gap (18% at worst), where guessing mid-gap is 27% off. Any that it didn't find in the gap (2) count as at its edge. That passed our mark. The tests of the method as it's run here weren't blind: the calculation, and our rules for which values count, were refined after results on those cases had been seen, though nothing was fitted to them. Formation energies were checked only for 8 interstitial 3d metals in Si, and were 0.43 eV (16%) from measured ones on average, and mostly too low.", "formation_energies": "They are VASP's, and aren't shifted to our DFT code's, since no repeat in that code gave one. Only one of the host's elements is set by our DFT code's formation energy of the host. VASP's PAW files here are lighter, and on 247 binary compounds such files' formation energies differed from our DFT code's by 2% on average, but by up to 0.6 eV an ion in oxides."}, "values": {"stable_charges": null, "transition_levels": null, "formation_energy_with_fermi_level_at_valence_band_top_eV": null, "formation_energy_with_fermi_level_in_mid_gap_eV": null}}, "HSE06": {"method": {"name": "HSE06 supercell at one k-point, with the atoms relaxed from where r²SCAN left them after a search in PBEsol, and also from where the other hybrid did, and corrected for its size", "program": "Our DFT code, after the semilocal runs in VASP 6.6.1, with our own scripts for the search, the relaxations and the size correction", "known_error": "As it's run here, against 9 measured levels of interstitials (all in Si or Ge), this method was 0.13 eV off on average, or 12% of the gap (28% at worst), where guessing mid-gap is 26% off. Any that it didn't find in the gap (2) count as at its edge. That missed our pass mark, since it lacked over a fifth of the levels. It gave no value for 1 more. The tests of the method as it's run here weren't blind: the calculation, and our rules for which values count, were refined after results on those cases had been seen, though nothing was fitted to them."}, "values": {"stable_charges": null, "transition_levels": null}}, "DD-RSH-CAM": {"method": {"name": "DD-RSH-CAM supercell at one k-point, with the atoms relaxed from where r²SCAN left them after a search in PBEsol, and also from where the other hybrid did, and corrected for its size", "program": "Our DFT code, after the semilocal runs in VASP 6.6.1, with our own scripts for the search, the relaxations and the size correction", "known_error": "As it's run here, against 9 measured levels of interstitials (all in Si or Ge), this method was 0.23 eV off on average, or 20% of the gap (54% at worst), and mostly too high, where guessing mid-gap is 26% off. Any that it didn't find in the gap (2) count as at its edge. That missed our pass mark, since it lacked over a fifth of the levels. It gave no value for 1 more. The tests of the method as it's run here weren't blind: the calculation, and our rules for which values count, were refined after results on those cases had been seen, though nothing was fitted to them."}, "values": {"stable_charges": null, "transition_levels": null}}}, "explaining_quantities": {"about": "These are for the first supercell, and the charges that came out stable, except those whose energy is only an estimate. Each functional relaxes from the last one's structure, and stops once it's predicted to gain under 8 meV more (16 in r²SCAN, after its first step), so distances may be a few hundredths of an Å off its own minimum, or still the last one's. One k-point can split bonds that should be equal, by as much as 6% for a soft centre in a narrow gap, and so a splitting of that size doesn't show a real distortion. A guest's move off its site may be false too. Orbitals are Kohn–Sham ones at the supercell's one k-point, which misses the band edges, and count from that functional's own valence-band top with no correction for the cell's charge, so they aren't transition levels. The nearest atoms needn't all be bonded.", "host_band_edges_on_r²SCAN's_structure_with_the_mean_potentials_aligned": {"r²SCAN": {"valence_band_top_eV": 0.0, "conduction_band_bottom_eV": 2.18}, "HSE06": {"valence_band_top_eV": -0.72, "conduction_band_bottom_eV": 2.58}}, "r²SCAN": {"moments_and_shares": "within VASP's atomic spheres", "by_charge": {"+4": {"is_settled": false, "nearest_atoms_Å": {"O": [1.8, 1.8, 1.8, 1.8]}, "largest_move_of_a_host_atom_Å": 0.57, "the_cell's_moment_μB": 4, "moment_on_the_guest_μB": 2.96, "highest_filled_orbital": {"eV": -0.5, "percent_on_the_guest": 0}, "lowest_empty_orbital": {"eV": 0.31, "percent_on_the_guest": 73}}, "+3": {"is_settled": false, "nearest_atoms_Å": {"O": [1.82, 1.82, 1.82, 1.83]}, "largest_move_of_a_host_atom_Å": 0.61, "the_cell's_moment_μB": 3, "moment_on_the_guest_μB": 2.59, "highest_filled_orbital": {"eV": 0.25, "percent_on_the_guest": 74}, "lowest_empty_orbital": {"eV": 1.88, "percent_on_the_guest": 80}}, "+2": {"is_settled": false, "nearest_atoms_Å": {"O": [1.89, 1.89, 1.89, 1.9]}, "largest_move_of_a_host_atom_Å": 0.54, "the_cell's_moment_μB": 2, "moment_on_the_guest_μB": 1.88, "highest_filled_orbital": {"eV": 1.5, "percent_on_the_guest": 78}, "lowest_empty_orbital": {"eV": 2.45, "percent_on_the_guest": 6}}, "+1": {"is_settled": false, "nearest_atoms_Å": {"O": [1.9, 1.91, 1.95, 1.99]}, "largest_move_of_a_host_atom_Å": 0.53, "the_cell's_moment_μB": 1, "moment_on_the_guest_μB": 1.27, "highest_filled_orbital": {"eV": 2.02, "percent_on_the_guest": 80}, "lowest_empty_orbital": {"eV": 2.58, "percent_on_the_guest": 2}}}}, "HSE06": {"moments_and_shares": "Hirshfeld's and Voronoi's, in our DFT code", "by_charge": {"+4": {"is_settled": false, "nearest_atoms_Å": {"O": [1.78, 1.78, 1.78, 1.78]}, "largest_move_of_a_host_atom_Å": 0.62, "the_cell's_moment_μB": 4, "moment_on_the_guest_μB": 3.12, "highest_filled_orbital": {"eV": -0.51, "percent_on_the_guest": 0}, "lowest_empty_orbital": {"eV": 1.65, "percent_on_the_guest": 74}}, "+3": {"is_settled": false, "nearest_atoms_Å": {"O": [1.81, 1.81, 1.81, 1.82]}, "largest_move_of_a_host_atom_Å": 0.64, "the_cell's_moment_μB": 3, "moment_on_the_guest_μB": 2.62, "highest_filled_orbital": {"eV": -0.27, "percent_on_the_guest": 49}, "lowest_empty_orbital": {"eV": 3.64, "percent_on_the_guest": 15}}, "+2": {"is_settled": false, "nearest_atoms_Å": {"O": [1.89, 1.89, 1.89, 1.89]}, "largest_move_of_a_host_atom_Å": 0.58, "the_cell's_moment_μB": 2, "moment_on_the_guest_μB": 1.82, "highest_filled_orbital": {"eV": 1.13, "percent_on_the_guest": 71}, "lowest_empty_orbital": {"eV": 3.7, "percent_on_the_guest": 1}}, "+1": {"is_settled": false, "nearest_atoms_Å": {"O": [1.93, 1.93, 2.01, 2.02]}, "largest_move_of_a_host_atom_Å": 0.61, "the_cell's_moment_μB": 3, "moment_on_the_guest_μB": 3.31, "highest_filled_orbital": {"eV": 2.19}, "lowest_empty_orbital": {"eV": 3.83, "percent_on_the_guest": 0}}}}, "DD-RSH-CAM": {"moments_and_shares": "Hirshfeld's and Voronoi's, in our DFT code", "by_charge": {"+4": {"is_settled": false, "nearest_atoms_Å": {"O": [1.78, 1.78, 1.78, 1.78]}, "largest_move_of_a_host_atom_Å": 0.65, "the_cell's_moment_μB": 4, "moment_on_the_guest_μB": 3.61, "highest_filled_orbital": {"eV": -0.54, "percent_on_the_guest": 0}, "lowest_empty_orbital": {"eV": 2.72, "percent_on_the_guest": 32}}, "+3": {"is_settled": false, "nearest_atoms_Å": {"O": [1.81, 1.81, 1.81, 1.82]}, "largest_move_of_a_host_atom_Å": 0.67, "the_cell's_moment_μB": 3, "moment_on_the_guest_μB": 2.82, "highest_filled_orbital": {"eV": -0.5, "percent_on_the_guest": 3}, "lowest_empty_orbital": {"eV": 4.64, "percent_on_the_guest": 1}}, "+2": {"is_settled": false, "nearest_atoms_Å": {"O": [1.95, 1.95, 1.95, 1.95]}, "the_cell's_moment_μB": 4, "moment_on_the_guest_μB": 3.58, "highest_filled_orbital": {"eV": 0.65, "percent_on_the_guest": 74}, "lowest_empty_orbital": {"eV": 4.64, "percent_on_the_guest": 1}}, "+1": {"is_settled": false, "nearest_atoms_Å": {"O": [1.94, 1.94, 1.97, 1.97]}, "largest_move_of_a_host_atom_Å": 0.64, "the_cell's_moment_μB": 3, "moment_on_the_guest_μB": 3.56, "highest_filled_orbital": {"eV": 1.84, "percent_on_the_guest": 2}, "lowest_empty_orbital": {"eV": 4.78, "percent_on_the_guest": 0}}, "0": {"is_settled": false, "nearest_atoms_Å": {"O": [1.93, 1.96, 1.96, 1.98]}, "largest_move_of_a_host_atom_Å": 0.63, "the_cell's_moment_μB": 2, "moment_on_the_guest_μB": 3.55, "highest_filled_orbital": {"eV": 2.27, "percent_on_the_guest": 1}, "lowest_empty_orbital": {"eV": 4.84, "percent_on_the_guest": 0}}}}}, "structure": {"host": {"relaxed_in": "r²SCAN", "relaxed_by": "our DFT code", "cell": {"a": 3.972, "c": 4.113}, "sites": [["Ba", "1a", 0, 0, 0], ["Ti", "1b", 0.5, 0.5, 0.4818], ["O", "1b", 0.5, 0.5, 0.0394], ["O", "2c", 0.5, 0, 0.5223]], "starting_structure": "a measured one from the Crystallography Open Database"}, "defect_in_r²SCAN": {"supercell_vectors_Å": [[-3.972, -7.944, -4.113], [3.972, -7.944, 4.113], [-7.944, 3.972, 4.113]], "the_16_nearest_atoms_from_the_guest_by_charge_Å": {"+4, not settled": [["O", 0.0, -1.79, 0.02], ["O", 0.0, 1.8, 0.04], ["O", 1.8, 0.0, 0.03], ["O", -1.8, 0.0, 0.04], ["Ba", 0.01, 0.03, 2.55], ["Ba", -0.02, -0.02, -2.59], ["Ti", 2.08, 2.1, -0.16], ["Ti", -2.1, -2.09, -0.16], ["Ti", 2.09, -2.09, -0.18], ["Ti", -2.11, 2.09, -0.16], ["O", 1.95, 1.95, -1.97], ["O", -1.97, 1.97, -1.97], ["O", -1.97, -1.97, -1.98], ["O", 1.97, -1.97, -1.99], ["O", -1.95, -1.95, 2.11], ["O", 1.97, -1.97, 2.17]], "+3, not settled": [["O", 0.01, -1.82, 0.02], ["O", 0.0, 1.82, 0.05], ["O", 1.82, 0.0, 0.04], ["O", -1.83, 0.0, 0.03], ["Ba", 0.01, 0.03, 2.59], ["Ba", -0.03, -0.02, -2.62], ["Ti", 2.05, 2.07, -0.17], ["Ti", 2.06, -2.07, -0.19], ["Ti", -2.07, -2.06, -0.17], ["Ti", -2.08, 2.07, -0.17], ["O", 1.95, 1.96, -1.98], ["O", -1.98, -1.98, -1.99], ["O", -1.98, 1.98, -1.99], ["O", 1.98, -1.98, -2.0], ["O", -1.96, -1.95, 2.14], ["O", 1.98, -1.98, 2.2]], "+2, not settled": [["O", 1.89, -0.01, 0.06], ["O", 0.01, -1.89, 0.03], ["O", -0.02, 1.89, 0.07], ["O", -1.9, 0.01, 0.05], ["Ba", -0.01, 0.02, 2.54], ["Ba", -0.06, -0.03, -2.55], ["Ti", 1.98, 2.01, -0.15], ["Ti", 2.01, -2.06, -0.17], ["Ti", -2.07, -2.04, -0.15], ["Ti", -2.08, 2.03, -0.15], ["O", 1.93, 1.95, -1.97], ["O", -2.0, 1.98, -1.98], ["O", 1.97, -1.99, -2.0], ["O", -1.99, -1.99, -1.98], ["O", -1.97, -1.96, 2.16], ["O", 1.97, 1.99, 2.21]], "+1, not settled": [["O", -0.11, 1.9, 0.07], ["O", -0.09, -1.91, 0.05], ["O", 1.95, -0.03, 0.08], ["O", -1.99, -0.02, 0.08], ["Ba", -0.16, -0.05, -2.55], ["Ba", -0.13, -0.01, 2.55], ["Ti", 1.86, 1.93, -0.13], ["Ti", 1.88, -2.01, -0.14], ["Ti", -2.15, 1.97, -0.13], ["Ti", -2.15, -2.02, -0.12], ["O", 1.84, 1.92, -1.96], ["O", 1.87, -2.0, -1.98], ["O", -2.09, 1.96, -1.96], ["O", -2.09, -2.0, -1.97], ["O", 1.87, 1.96, 2.21], ["O", 1.87, -2.01, 2.22]]}}}, "notes": {"on all the methods": ["By its imaginary polar vibration the perfect crystal would distort at 0 K, and these numbers are for the undistorted form.", "Charges from +4 to 0 were calculated, in a supercell of 60 atoms whose images lie 9.8 Å apart. There, at one mean-value k-point, away from Γ, VASP relaxed 30 defect structures with PBEsol, and then, with r²SCAN, the best at each charge that the defect held. A relaxation stops, often at its first step in the second functional, once it is predicted to gain under 4 meV more in the first or 8 meV in the second (16 after its first step), and that gain is counted. One that runs out of steps may have up to 50 meV left. The size correction (after Kumagai and Oba) uses a static permittivity taken as 21 to over 200 by axis. In our DFT code's perturbation theory with r²SCAN a polar vibration is imaginary, at 130i cm⁻¹, so the crystal has no static permittivity of its own, and that vibration is taken as real and very soft.", "Only its likeliest places were calculated, so a lower one may have been missed.", "A guest that takes a host atom's site, and leaves that atom between the others, can count as this defect too, but the search often misses such forms. The values aren't compared with those of the two as separate defects, which may cost less.", "Only the nearest neighbours are listed, so longer bonds may be left out.", "Every value leaves out spin–orbit coupling, which in r²SCAN hardly changes the host's gap.", "The host was relaxed with its symmetry kept. On a coarser k-mesh that both codes took, VASP's gap with the supercell's PAW files differs from our DFT code's in HSE06 by −0.095 eV (−2.9%), and in DD-RSH-CAM by −0.104 eV (−2.4%). The conduction-band bottom is set by our DFT code's gap, so depths below it from VASP's cells would change by as much against VASP's own.", "DD-RSH-CAM's share of exact exchange comes from the electronic permittivity in r²SCAN, and wasn't made self-consistent. Fitted to the screening in the random-phase approximation on r²SCAN's bands, its inverse range is 1.45 Å⁻¹.", "The search can miss a lower structure. In the quickest 59 settled defects of a random sample, twelve further random starting structures at each charge that they held lowered the least energy at some Fermi level by over 0.1 eV in 8, in r²SCAN's first supercell, and by up to 1.3 eV (26% of that gap). This record's search had no such random structures.", "To scale any error here, 0.1 eV is 3% of this crystal's gap in HSE06. The tests and other runs of ours that the methods' notes cite mostly used earlier builds of the programs."], "on r²SCAN": ["The band edges are HSE06's, by our DFT code, 3.3 eV apart, with the top placed by VASP. Aligned by the mean electrostatic potential, HSE06's valence-band top lies 0.73 eV below r²SCAN's, and its conduction-band bottom 0.40 eV above r²SCAN's, whose gap is 2.18 eV with the supercell's settings. Unless it is said below, a deep level stays put while those edges move, so its depth changes by that edge's shift.", "The defect's levels aren't settled, since at a charge of 0 a run didn't finish or didn't settle.", "The study goes on without counting those runs of the defect, so none of the numbers below is settled. As the Fermi level rises through the gap, the defect's charge goes from +4 to +3, then +2, then +1, then 0. (+4/+3) lies 0.69 eV above the valence-band top and 2.62 eV below the conduction-band bottom. (+3/+2) lies 2.39 eV above the valence-band top and 0.91 eV below the conduction-band bottom. (+2/+1) lies 3.13 eV above the valence-band top and 0.18 eV below the conduction-band bottom. (+1/0) isn't settled: at a charge of 0, a state that holds its electron may be missing. It isn't known whether the defect can turn negative.", "At a charge of +2, with two unpaired electrons and 93% of the atoms' spin on one Fe, it has 4 O at 1.89 Å. At a charge of +1, with one unpaired electron and 75% of the atoms' spin on one Fe, it has 4 O at 1.90 to 1.99 Å. At a charge of +3, with three unpaired electrons and 87% of the atoms' spin on one Fe, it has 4 O at 1.82 Å. At a charge of +4, with four unpaired electrons and 77% of the atoms' spin on one Fe, it has 4 O at 1.80 Å.", "Formation energy, not settled: 1.28 eV with the Fermi level in mid-gap (−4.37 eV at the valence-band top and 5.15 eV or less at the conduction-band bottom), under the conditions of growth that favour the defect most, with a chemical potential, counted from the element at 0 K, of 0.00 eV for Fe, in equilibrium with elemental Fe. Where the energy is below zero, the defect would form until it had moved the Fermi level.", "At a charge of +2 the defect can capture a hole from the valence-band top, which frees 2.39 eV. Its luminescence isn't settled, since its levels aren't, so these numbers are only for information. The atoms then move, by 1.4 amu^½ Å in mass-weighted distance, and give 0.87 eV to phonons, so the emission peaks at 1.52 eV. Of that relaxation, 0.33 eV is the correction for the cell's size, mostly for the ions' polarisation beyond it. The motion and its forces are only those within the cell. By the forces that set off that motion, the phonons' mean energy is 68 meV, and so the Huang–Rhys factor is 13. That makes the band 0.57 eV wide at half its height in the cold, and 0.62 eV at 300 K. The two states' parabolas cross 0.66 eV up, which is the classical barrier to capture without light. Any error in HSE06's gap passes into these energies.", "At a charge of 0 at least one starting structure didn't settle, or moved atoms too far out for this cell, and is left out. Where Fe has a partly filled d or f shell, its levels are less sure, since r²SCAN misplaces such a shell.", "These further numbers aren't settled. By r²SCAN's own states, at +4, +3, +2, +1 and 0, (+1/0) lies 0.24 eV inside the conduction band.", "The chemical potentials rest on energies at 0 K in r²SCAN, by our DFT code, of the elements, the host and any competing phases, each relaxed within its symmetry and searched for lower magnetic states in small cells. Those phases were picked from lists of known and predicted crystals by earlier calculations and learned potentials' estimates, so one may have been missed. Unmeasured cells that seem to be only the host with a little of the guest weren't counted.", "No charge more positive than +4 was calculated, though it may reach one, so a level may be missing, and the formation energy too high."], "on HSE06": ["The defect's levels aren't settled, since at a charge of 0 a run didn't finish or didn't settle. The study goes on without counting those runs of the defect, so none of the numbers below is settled.", "Our DFT code then relaxed the perfect cell and eight of the defect's structures in HSE06, on the same lattice. The perfect cell's atoms moved by up to 0.03 Å, which gained 0.16 eV, and the defect's structures were given the same moves beforehand. The valence-band top and the gap of 3.35 eV are HSE06's by our DFT code for the crystal's own cell, whose atoms were relaxed likewise, but on a k-mesh and with its symmetry kept. That widened the gap by 0.04 eV.", "At each structure's end our DFT code searched for a lower electronic state, with the net spin free. The atoms were held in that search, so it can miss a state that is lower only once they have moved. At a charge of 0 the state that counts is that search's, with two unpaired electrons, and lies 0.83 eV below the state with no net spin from which the search began, which is part of its gain on relaxing.", "At a charge of +2 the defect was also relaxed from the structure and spin that it has in DD-RSH-CAM, which gave no clearly lower state that it holds tightly. At a charge of +1 the defect was also relaxed from the structure and spin that it has in DD-RSH-CAM, which gave the state that counts, whose gain on relaxing is from there. At a charge of 0 the defect was also relaxed from the structure and spin that it has in DD-RSH-CAM, which gave no clearly lower state that it holds tightly.", "As the Fermi level rises through the gap, the defect's charge goes from +4 to +3, then +2, then +1, then 0. (+4/+3) lies 0.29 eV above the valence-band top and 3.06 eV below the conduction-band bottom. (+3/+2) lies 2.38 eV above the valence-band top and 0.96 eV below the conduction-band bottom. (+2/+1) lies 3.29 eV above the valence-band top and 0.06 eV below the conduction-band bottom. (+1/0) isn't settled: at a charge of 0, a state that holds its electron may be missing. It isn't known whether the defect can turn negative.", "Counting from the valence-band top, the study from r²SCAN's energies, in HSE06's gap of 3.31 eV on r²SCAN's structure, has (+4/+3) at 0.69 eV; (+3/+2) at 2.39 eV; (+2/+1) at 3.13 eV; (+1/0) not settled.", "At a charge of +2, with two unpaired electrons and 91% of the atoms' spin on one Fe, it has 4 O at 1.89 Å. At a charge of +3, with three unpaired electrons and 87% of the atoms' spin on one Fe, it has 4 O at 1.82 Å. At a charge of +1, with three unpaired electrons and 74% of the atoms' spin on one Fe, it has 4 O at 1.93 to 2.02 Å. At a charge of +4, with four unpaired electrons and 78% of the atoms' spin on one Fe, it has 4 O at 1.78 Å.", "The defect's own relaxation in HSE06 gained 0.08 eV at +4, 0.04 eV at +3, 0.05 eV at +2, 0.09 eV at +1 and 0.93 eV at 0.", "At a charge of +2 the defect can capture a hole from the valence-band top, which frees 2.38 eV. Its luminescence isn't settled, since its levels aren't, so these numbers are only for information. The atoms then move, by 1.4 amu^½ Å in mass-weighted distance, and give 0.94 eV to phonons, so the emission peaks at 1.45 eV. Of that relaxation, 0.33 eV is the correction for the cell's size, mostly for the ions' polarisation beyond it. The motion and its forces are only those within the cell. By the forces that set off that motion, the phonons' mean energy is 70 meV, and so the Huang–Rhys factor is 13. That makes the band 0.60 eV wide at half its height in the cold, and 0.64 eV at 300 K. The two states' parabolas cross 0.56 eV up, which is the classical barrier to capture without light. Any error in HSE06's gap passes into these energies.", "At a charge of 0 at least one starting structure didn't settle, or moved atoms too far out for this cell, and is left out. Where Fe has a partly filled d or f shell, its levels are less sure, since its starting structures and spins come from semilocal functionals, and a hybrid too can misplace such a shell. That near the valence-band top, and at so high a charge, (+4/+3) may not lie in the gap at all, given the error of the correction for the cell's size.", "These further numbers aren't settled. By HSE06's own states, at +4, +3, +2, +1 and 0, (+1/0) lies 0.15 eV inside the conduction band."], "on DD-RSH-CAM": ["The defect's levels aren't settled, since at a charge of 0 a run didn't finish or didn't settle. The study goes on without counting those runs of the defect, so none of the numbers below is settled.", "Our DFT code then relaxed the perfect cell and eight of the defect's structures in DD-RSH-CAM, on the same lattice. The perfect cell's atoms moved by up to 0.04 Å, which gained 0.24 eV, and the defect's structures were given the same moves beforehand. The valence-band top and the gap of 4.31 eV are DD-RSH-CAM's by our DFT code for the crystal's own cell, whose atoms were relaxed likewise, but on a k-mesh and with its symmetry kept. That widened the gap by 0.05 eV. DD-RSH-CAM's share of exact exchange falls from 100% at short range to 18% at long range, which is the inverse of the crystal's electronic permittivity, and is half way between at 0.3 Å. Where a band edge is made of d levels whose shell isn't full, DD-RSH-CAM's gap can be far too wide: by 1 to 3 eV in the monoxides from MnO to NiO (Liu et al., 2020, J. Phys.: Condens. Matter 32, 015502). In our tests it is 0.7 eV too wide in TiO₂, whose shell is empty, and in LiCoO₂, whose cobalt has no moment, it is 6.5 eV where HSE06 gives 4.2.", "At each structure's end our DFT code searched for a lower electronic state, with the net spin free. The atoms were held in that search, so it can miss a state that is lower only once they have moved. At a charge of +2 the state that counts is that search's, with four unpaired electrons, and lies 0.81 eV below the state with two unpaired electrons from which the search began, which is part of its gain on relaxing. At a charge of +1 the state that counts is that search's, with three unpaired electrons, and lies 0.89 eV below the state with one unpaired electron from which the search began, which is part of its gain on relaxing. At a charge of 0 the state that counts is that search's, with two unpaired electrons, and lies 3.70 eV below the state with no net spin from which the search began, which is part of its gain on relaxing.", "At a charge of +2 the defect was also relaxed from the structure and spin that it has in HSE06, which gave no clearly lower state that it holds tightly. At a charge of +1 the defect was also relaxed from the structure and spin that it has in HSE06, which gave no clearly lower state that it holds tightly. At a charge of 0 the defect was also relaxed from the structure and spin that it has in HSE06, which gave no clearly lower state that it holds tightly.", "As the Fermi level rises through the gap, the defect's charge goes from +4 to +3, then +2, then +1, then 0. (+4/+3) lies 0.66 eV above the valence-band top and 3.65 eV below the conduction-band bottom. (+3/+2) lies 2.24 eV above the valence-band top and 2.07 eV below the conduction-band bottom. (+2/+1) lies 3.68 eV above the valence-band top and 0.63 eV below the conduction-band bottom. (+1/0) lies 3.80 eV above the valence-band top and 0.51 eV below the conduction-band bottom.", "Counting from the valence-band top, the study from r²SCAN's energies, in HSE06's gap of 3.3 eV, has (+4/+3) at 0.69 eV; (+3/+2) at 2.39 eV; (+2/+1) at 3.13 eV; (+1/0) not settled. That puts (+4/+3) 2.62 eV, (+3/+2) 0.91 eV and (+2/+1) 0.18 eV below HSE06's conduction-band bottom.", "At a charge of +2, with four unpaired electrons and 88% of the atoms' spin on one Fe, it has 4 O at 1.95 Å. At a charge of +3, with three unpaired electrons and 93% of the atoms' spin on one Fe, it has 4 O at 1.81 Å. At a charge of +1, with three unpaired electrons and 73% of the atoms' spin on one Fe, it has 4 O at 1.96 Å. At a charge of +4, with four unpaired electrons and 90% of the atoms' spin on one Fe, it has 4 O at 1.78 Å. At a charge of 0, with two unpaired electrons and 61% of the atoms' spin on one Fe, it has 4 O at 1.93 to 1.98 Å.", "The defect's own relaxation in DD-RSH-CAM gained 0.14 eV at +4, 0.08 eV at +3, 0.91 eV at +2, 1.60 eV at +1 and 3.79 eV at 0.", "At a charge of +2 the defect can capture a hole from the valence-band top, which frees 2.24 eV. Its luminescence isn't settled, since its levels aren't, so these numbers are only for information. The atoms then move, by 1.4 amu^½ Å in mass-weighted distance, and give 1.41 eV to phonons, so the emission peaks at 0.84 eV. Of that relaxation, 0.38 eV is the correction for the cell's size, mostly for the ions' polarisation beyond it. The motion and its forces are only those within the cell. By the forces that set off that motion, the phonons' mean energy is 66 meV, and so the Huang–Rhys factor is 21. That makes the band 0.72 eV wide at half its height in the cold, and 0.78 eV at 300 K. The two states' parabolas cross 0.12 eV up, which is the classical barrier to capture without light. Any error in DD-RSH-CAM's gap passes into these energies.", "At a charge of 0 at least one starting structure didn't settle, or moved atoms too far out for this cell, and is left out. Where Fe has a partly filled d or f shell, its levels are less sure, since its starting structures and spins come from semilocal functionals, and a hybrid too can misplace such a shell. No run was made at a negative charge, since the search stops where PBEsol shows no level of the defect's own for more electrons, so such a state isn't ruled out.", "No charge more positive than +4 was calculated, though it may reach one, so a level may be missing, and the formation energy too high."]}, "run_times": ["HSE06 single point, with a search for lower states, in our DFT code (60 atoms): 20 s on one H200.", "HSE06 relaxation, with a search for lower states, in our DFT code (60 atoms): 17 s on one H200.", "HSE06 band edges of the host in our DFT code (5 atoms): 8 s on 16 vCPUs (AMD EPYC).", "HSE06 relaxation of the host's own cell in our DFT code (5 atoms): 14 s on 8 vCPUs (AMD EPYC).", "HSE06 band edges of the host in our DFT code (5 atoms): 40 s on 8 vCPUs (Intel Xeon).", "HSE06 relaxation, with a search for lower states, in our DFT code, 8 runs (61 atoms): 585 to 7,867 s each on 8 vCPUs (AMD EPYC, Intel Xeon).", "DD-RSH-CAM single point, with a search for lower states, in our DFT code (60 atoms): 43 s on one H200.", "DD-RSH-CAM relaxation, with a search for lower states, in our DFT code (60 atoms): 17 s on one H200.", "DD-RSH-CAM band edges of the host in our DFT code (5 atoms): 9 s on 16 vCPUs (AMD EPYC).", "DD-RSH-CAM relaxation of the host's own cell in our DFT code (5 atoms): 21 s on 8 vCPUs (AMD EPYC).", "DD-RSH-CAM band edges of the host in our DFT code (5 atoms): 21 s on 8 vCPUs (AMD EPYC).", "DD-RSH-CAM relaxation, with a search for lower states, in our DFT code, 8 runs (61 atoms): 1,163 to 15,437 s each on 8 vCPUs (AMD EPYC, Intel Xeon).", "HSE06 single point, with a search for lower states, in our DFT code (61 atoms): 443 s on 8 vCPUs (AMD EPYC).", "DD-RSH-CAM single point, with a search for lower states, in our DFT code (61 atoms): 730 s on 8 vCPUs (AMD EPYC)."]}